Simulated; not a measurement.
{"formula": "Nb3Co2Si", "space_group": "Fd-3m", "property": "phonon-limited electrical resistivity", "method": {"name": "An attempt at harmonic phonons and their coupling to the electrons by linear response in r²SCAN, without spin–orbit coupling, and then at the Boltzmann equation, whose result our own script scales to the converged plasma energy", "program": "dft", "known_error": "In our tests it gave 0.35 to 1.6 times the measured resistivities of 37 compounds, and typically 0.85 times."}, "notes": ["Spin fluctuations are left out, and if they are strong here they would add to the resistivity.", "The remaining notes are on the crystal's structure and ground state.", "r²SCAN puts the magnetic metals Cr, Fe and Co too low in energy beside many of their compounds, so one that has been made can seem unstable, most of all where that element is among its competing phases.", "r²SCAN can give a metal moments that are too large, or that the real one lacks, and can choose the wrong order."], "caution": "Some of these results are doubtful; see the notes after them.", "structure": {"origin_choice": 2, "cell": {"a": 11.143}, "sites": [["Nb", "48f", 0.4234, 0.125, 0.125], ["Co", "32e", 0.2057, 0.2057, 0.2057], ["Si", "16c", 0, 0, 0]], "relaxed_in": "r²SCAN", "starting_structure": "a calculated one from the Materials Project"}, "values": {"resistivity_300K_microohm_cm": null}, "ground_state": {"method": "r²SCAN", "program": "dft", "energy_above_hull_meV_per_atom": 64, "magnetic_order": "ferromagnetic"}, "notes_on_the_results": {"notes": ["No value is given. The ground state has moments, which a run in PBEsol didn't keep, and this calculation is of the crystal without them.", "The run's numbers follow all the same. They may be far off.", "The DFT code relaxed the crystal again in r²SCAN, where its volume is 0.9% smaller. Linear response gave its harmonic phonons and their coupling to the electrons, on a mesh that stands for a supercell 11 Å wide. The electrons' smearing of 0.4 eV, with which the phonons were calculated, can hide a weak charge-density wave. For the sums over the Fermi surface, the phonons and their coupling were interpolated onto a much denser mesh.", "By the Boltzmann equation, phonons give a perfect crystal 259 μΩ cm at 300 K.", "Carriers, in r²SCAN: a plasma energy of 2.04 eV, 1.03 states per eV per atom at the Fermi level, and a root mean square speed of 0.15 × 10⁶ m/s.", "Scattering: λ = 0.80, and λ_tr = 0.79 with each collision counted by how much it turns the current. Half of λ_tr comes from phonons under 20.1 meV. The lifetime, by Drude's formula, is 4.56 fs.", "In μΩ cm, the resistivity is 1207 λ_tr over the square of the plasma energy in eV, times 0.95 for how fully 300 K excites the phonons, and times 1.18 for the rest: the current favours the states that scatter least, and the bands change within kT of the Fermi level. With only the temperature and the phonons' excitation changed, as in Ziman's formula, it rises by 0.368% per K at 300 K, and falls to 37.0 μΩ cm at 77 K, where that formula errs high. Half of the resistivity at 77 K comes from phonons under 17.0 meV.", "The mean free path, weighted by the current, is 0.802 nm. That is so short that a real crystal's resistivity would begin to saturate, below this value. A square wire 8 nm wide along an edge of the cubic cell would have 279 μΩ cm, if its walls scatter every electron diffusely. Wires in other directions may differ: in our two tests on cubic metals, they gave up to 7% more in NiAl, and about twice as much in ReO₃.", "By Drude's formula, the resistivity is scaled from the plasma energy on the Fermi surface's mesh to the converged one. The mean free path isn't scaled, and its change with the mesh isn't given. With an eighth of the points on the mesh for the Fermi surface, the resistivity comes out within 1%, and the wire's differs by under 1%. The density of states on the mesh for the Fermi surface is 8% below the converged one, so λ is probably about as much too low. The figure that is given for the states at the Fermi level is the converged one, and not the mesh's. There were 2 runs, in which the phonons' mesh, the k-points and the Fermi surface's mesh stood for supercells of the following widths. At 11, 33 and 89 Å, the Fermi surface wasn't well resolved, and λ was 0.80. The run at 11, 33 and 133 Å gave this result. The phonons' own mesh wasn't refined. At q = (0.5, 0.5, 0.5) in the reciprocal axes of the cell that is given, where a distortion would double the primitive cell, the phonons are merely interpolated, so an instability there could be missed."]}, "run_times": {"this_property": ["r²SCAN single point (24 atoms, 3×3×3 k-mesh): 8 s on 4 vCPUs (Intel Xeon).", "r²SCAN single point (24 atoms, 7×7×7 k-mesh): 9 s on 16 vCPUs (Intel Xeon).", "r²SCAN relaxation (24 atoms, 5×5×5 k-mesh, 5 steps): 23 s on 16 vCPUs (Intel Xeon).", "r²SCAN DFPT electron–phonon coupling with its ground state, Boltzmann resistivity and Eliashberg equations, 2 runs (24 atoms, 108 k-points, 4-point q-mesh): 59 min (6,912-point fine k- and q-mesh) and 77 min (2,048-point fine k- and q-mesh) on 60 vCPUs.", "Together these used 136 vCPU-hours."]}}